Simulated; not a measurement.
{"formula": "RbAuBr3", "space_group": "C2/m", "property": "Seebeck coefficient against doping and temperature", "of": {"carriers": "electrons"}, "method": {"name": "Boltzmann equation at a constant relaxation time, on HSE06's bands with spin–orbit coupling, as our own script fitted them to its levels and r²SCAN's", "program": "The DFT code and BoltzTraP2 26.3.1", "known_error": "In our tests on 16 doped crystals with gaps under 1 eV in r²SCAN, it missed 66 measured coefficients by 20 μV/K in the median, and nine in ten by under 70."}, "notes": ["BoltzTraP2 interpolated the bands from 712 k-points that symmetry leaves distinct, and misses further points near the edges by about 1 meV.", "Each mass is that of one parabolic band with as many electrons and the same conductivity or Seebeck coefficient. Those are of the electrons alone, and count the undoped crystal's own among them.", "While one sign of carrier conducts, the coefficient depends on how the relaxation time changes with energy, and not on its length. The second set of values has scattering in proportion to the density of states, which in doped crystals missed measurements by more, nearly always falling short, and sometimes had the wrong sign.", "The highest power factor is sought among the dopings of 10¹⁷ to 10²¹ per cm³ that give the coefficient the carriers' own sign, and leave the Fermi level within 0.5 eV of the gap.", "Doping only moves the Fermi level in the static crystal's bands, which is crude at 10²¹ per cm³. Phonon drag and polarons are left out, and whether the crystal can be so doped or so heated isn't calculated."], "caution": "Some of these results are doubtful; see the notes after them.", "structure": {"cell": {"a": 12.751, "b": 7.342, "c": 8.022, "beta": 120.32}, "sites": [["Rb", "4i", 0.2656, 0, 0.7676], ["Au", "2a", 0, 0, 0], ["Au", "2d", 0, 0.5, 0.5], ["Br", "4i", 0.279, 0, 0.3467], ["Br", "8j", 0.0308, 0.2382, 0.8082]], "relaxed_in": "r²SCAN+rVV10", "starting_structure": "a measured one from the Crystallography Open Database"}, "values": {"net_doping_per_cm3": [1e+18, 1e+19, 1e+20, 1e+21], "seebeck_coefficient_microvolt_per_K": {"300 K": [-456, -258, -71, -22], "600 K": [-515, -318, -127, -41], "900 K": [-305, -356, -171, -55]}, "seebeck_coefficient_with_scattering_by_density_of_states_microvolt_per_K": {"300 K": [-446, -247, -56, 5], "600 K": [-496, -298, -101, 18], "900 K": [-381, -327, -132, 17]}, "seebeck_coefficient_by_axis_microvolt_per_K": {"best conducting": {"300 K": [-455, -256, -69, -18], "600 K": [-512, -315, -123, -33], "900 K": [-373, -352, -164, -46]}, "second": {"300 K": [-461, -262, -76, -28], "600 K": [-521, -326, -136, -51], "900 K": [-216, -364, -185, -68]}, "third": {"300 K": [-469, -278, -129, -47], "600 K": [-320, -408, -229, -108], "900 K": [648, -33, -306, -143]}}, "conductivity_over_relaxation_time_1e18_per_ohm_m_s": {"300 K": [0.14, 1.3, 12, 58], "600 K": [0.12, 1.2, 11, 56], "900 K": [0.19, 1.0, 9.4, 52]}, "conductivity_over_relaxation_time_by_axis_1e18_per_ohm_m_s": {"best conducting": {"300 K": [0.29, 2.9, 25, 100], "600 K": [0.25, 2.5, 22, 97], "900 K": [0.37, 2.1, 19, 92]}, "second": {"300 K": [0.12, 1.2, 11, 74], "600 K": [0.11, 1.1, 9.8, 70], "900 K": [0.2, 0.98, 9.1, 65]}, "third": {"300 K": [9.8e-05, 0.00096, 0.012, 0.5], "600 K": [0.00015, 0.0013, 0.016, 0.54], "900 K": [0.0074, 0.003, 0.024, 0.57]}}, "undoped_seebeck_coefficient_microvolt_per_K": {"600 K": -135, "900 K": -88}, "undoped_seebeck_coefficient_with_scattering_by_density_of_states_microvolt_per_K": {"600 K": -278, "900 K": -260}, "undoped_seebeck_coefficient_by_axis_microvolt_per_K": {"best conducting": {"600 K": -349, "900 K": -212}, "second": {"600 K": 104, "900 K": 47}, "third": {"600 K": 838, "900 K": 634}}, "undoped_conductivity_over_relaxation_time_1e18_per_ohm_m_s": {"600 K": 0.0078, "900 K": 0.15}, "undoped_conductivity_over_relaxation_time_by_axis_1e18_per_ohm_m_s": {"best conducting": {"600 K": 0.013, "900 K": 0.26}, "second": {"600 K": 0.0093, "900 K": 0.17}, "third": {"600 K": 0.00065, "900 K": 0.012}}, "undoped_carriers_of_each_sign_per_cm3": {"600 K": 3.9e+16, "900 K": 8.7e+17}, "fermi_level_above_the_conduction_band_bottom_eV": {"300 K": [-0.09, -0.02, 0.08, 0.45], "600 K": [-0.21, -0.09, 0.07, 0.43], "900 K": [-0.32, -0.17, 0.03, 0.41]}, "conductivity_mass_in_electron_masses": {"300 K": [0.21, 0.21, 0.24, 0.48], "600 K": [0.24, 0.24, 0.27, 0.51], "900 K": [0.27, 0.27, 0.3, 0.54]}, "seebeck_mass_in_electron_masses": {"300 K": [0.75, 0.73, 0.53, 0.73], "600 K": [0.6, 0.59, 0.52, 0.68], "900 K": [0.56, 0.55, 0.53, 0.63]}, "highest_power_factor_over_relaxation_time_1e10_W_per_m_K2_s": {"300 K": 11, "600 K": 19, "900 K": 27}, "doping_at_that_power_factor_per_cm3": {"300 K": 3e+19, "600 K": 5e+19, "900 K": 1e+20}, "seebeck_coefficient_at_that_power_factor_microvolt_per_K": {"300 K": -176, "600 K": -175, "900 K": -168}, "gap_of_these_bands_eV": 0.76}, "ground_state": {"method": "r²SCAN+rVV10", "program": "dft", "energy_above_hull_meV_per_atom": 0, "magnetic_order": "none"}, "notes_on_the_results": {"notes": ["The bands are r²SCAN's, corrected by a fit to HSE06's own levels at 38 k-points. Near the edges the fit misses a point that is left out of it by about 7 meV, on average.", "The bands have a gap of 0.76 eV, against a gap of 0.39 eV in r²SCAN with spin–orbit coupling. HSE06 was made self-consistent on a thin k-mesh, which can widen a narrow gap by about 0.05 eV.", "Within 0.3 eV of their bottom, the conduction bands have minima at the zone-boundary point k = (0.5, 0.5, 0) (one valley). Here k is in the reciprocal axes of the conventional cell. Valleys with a barrier of under 15 meV between them count as one.", "The undoped crystal's own electrons and holes change the coefficient by 10 μV/K or more up to 10¹⁸ per cm³ at 900 K, and the second set's often at heavier doping and lower temperature too. Those values hang on the gap, and on giving electrons and holes the same relaxation time.", "The undoped values hang on the gap, and the coefficient above all on the assumption that electrons and holes have the same relaxation time. At 600 K they hold only for a perfect crystal, since a real one's defects can outnumber so few carriers. At 300 K the gap is too wide for the sums to give them.", "The values without an axis are for grains of all orientations side by side. In so low a symmetry the axes are the conductivity's principal ones, which are found anew at each doping and temperature. It can conduct under 5% as well along the third as it does at best, so the coefficient there is of little use, and a few carriers of the other sign can set it.", "The remaining notes are on the crystal's structure and ground state.", "In r²SCAN+rVV10, a gap as narrow as this crystal's is often half the real one, or less."]}, "run_times": {"this_property": ["r²SCAN single point, 2 runs (10 atoms): 6 s (3×3×3 k-mesh) and 13 s (120 k-points) on 4 vCPUs (AMD EPYC).", "r²SCAN single point with band energies (10 atoms, 72 k-points, bands at 115 k-points): 12 s on 16 vCPUs (AMD EPYC).", "r²SCAN single point with band energies, 2 runs (10 atoms, 72 k-points): 10 s (bands at 11 k-points) and 12 s (bands at 20 k-points) on 4 vCPUs (AMD EPYC).", "r²SCAN+SOC single point with band energies, 11 runs (10 atoms, 60 k-points): from 10 s (bands at 7 k-points) to 62 s (bands at 135 k-points) on 16 vCPUs, summing to 5.4 min.", "Gaussian-process model of a hybrid's correction to the bands, 3 runs: 1 to 3 s each on 4 vCPUs (AMD EPYC), summing to 6 s.", "HSE06+SOC single point with band energies, 2 runs (10 atoms, 16 k-points, light settings): 1.7 min (bands at 13 k-points) and 3.4 min (bands at 18 k-points) on 16 vCPUs (Intel Xeon).", "BoltzTraP2, band interpolation and Boltzmann transport (10 atoms, 4 bands, 712 irreducible k-points): 25 s on 4 vCPUs (AMD EPYC).", "BoltzTraP2, band interpolation and search for valleys (10 atoms, 4 bands, 712 irreducible k-points): 26 s on 4 vCPUs (AMD EPYC).", "Together these used 3.0 vCPU-hours."]}}